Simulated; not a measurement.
{"formula": "Ba2As", "space_group": "I4/mmm", "property": "Raman spectrum", "method": {"name": "harmonic modes at Γ, from force constants by displacements in r²SCAN+rVV10", "program": "The DFT code, with our own scripts for the modes and their symmetries", "known_error": "In our tests on 8 metals, half of 23 measured Raman lines were met within 2.1%, but three were 13 to 15% off; none of those crystals had an imaginary mode at Γ."}, "notes": ["Only a few kinds of bond are examined in naming a mode's motion, so it may also stretch others.", "The lines' areas aren't calculated.", "Scattering by magnons is left out.", "The k-points can move a metal's low modes far: in our tests a denser mesh raised one by half in one metal, and made a large imaginary one real in another."], "caution": "Some of these results are doubtful; see the notes after them.", "structure": {"cell": {"a": 4.972, "c": 17.961}, "sites": [["Ba", "4c", 0, 0.5, 0], ["Ba", "4e", 0, 0, 0.1839], ["As", "4e", 0, 0, 0.3673]], "relaxed_in": "r²SCAN+rVV10", "starting_structure": "a calculated one from the Materials Project"}, "values": {"lines_allowed_by_symmetry": 4, "strongest_line_cm-1": null, "strongest_line_percent_of_area": null, "strongest_line_efficiency_1e-9_per_cm_per_sr": null, "total_efficiency_1e-9_per_cm_per_sr": null, "lines": [{"frequency_cm-1": 58, "symmetry": "Eg", "kinetic_energy_and_motion": "Ba 82%, As 18%"}, {"frequency_cm-1": 87, "symmetry": "A1g", "kinetic_energy_and_motion": "Ba 97%"}, {"frequency_cm-1": 87, "symmetry": "Eg", "kinetic_energy_and_motion": "As 82%, Ba 18%; stretches Ba–As"}, {"frequency_cm-1": 143, "symmetry": "A1g", "kinetic_energy_and_motion": "As 97%; stretches Ba–As"}], "optical_modes_by_where_symmetry_allows_them": {"Raman": "2A1g + 2Eg", "infrared": "2A2u + 3Eu", "neither Raman nor infrared": "B2u"}}, "ground_state": {"method": "r²SCAN+rVV10", "program": "dft", "energy_above_hull_meV_per_atom": 65, "magnetic_order": "ferromagnetic", "kind_of_order_is_decided_in_this_method": false}, "notes_on_the_results": {"notes": ["In r²SCAN+rVV10 the crystal has no gap, so any laser would be in resonance.", "An imaginary frequency means that in r²SCAN+rVV10 the crystal would distort along that vibration. Moving the atoms along the vibration at 21i cm⁻¹ would lower the space group to I-4m2.", "An imaginary mode, B2u at 21i cm⁻¹, isn't Raman-active, and so isn't among the lines.", "Its harmonic spectrum, by frozen waves, isn't settled, since shifts of the atoms by about 0.003 Å changed the energy or the moments by more than harmonic forces allow. So its stability isn't known, and the same may have spoilt the numbers here. r²SCAN can invent an imaginary mode in a magnetic metal: in our test it gave a stable ferromagnet (hcp Co) a large one, in two programs.", "The remaining notes are on the crystal's structure and ground state.", "The magnetic order is undecided, since the lowest states are too close to rank with confidence. DFT often gives a metal weak moments that the real one lacks, so this one's may not be real."]}, "run_times": {"this_property": ["r²SCAN+rVV10 finite-difference Γ-point phonons with their ground state (6 atoms, 392 k-points, spin-polarised): 6.3 min on 16 vCPUs (AMD EPYC)."]}}